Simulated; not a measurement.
{"formula": "CuSbSe", "space_group": "P2_13", "property": "band gap", "method": {"name": "HSE06, without phonons or spin–orbit coupling", "program": "dft", "known_error": "In our tests HSE06 closed several narrow gaps, of up to 0.3 eV, and an optical one of 0.75 eV. A zero can also be false where the real crystal has a lower symmetry."}, "notes": ["The calculation keeps the crystal's symmetry, so it could miss a gap that needs orbitals or charges to order, or atoms to pair."], "caution": "The crystal's structure or ground state is in some doubt; see the notes after the results.", "values": {"band_gap_eV": 0.0, "band_gap_with_spin_orbit_eV": null}, "structure": {"cell": {"a": 6.304}, "sites": [["Cu", "4a", 0.2599, 0.2599, 0.2599], ["Sb", "4a", 0.6267, 0.6267, 0.6267], ["Se", "4a", 0.8686, 0.8686, 0.8686]], "relaxed_in": "r²SCAN", "starting_structure": "a calculated one from the Alexandria database"}, "ground_state": {"method": "r²SCAN", "program": "dft", "energy_above_hull_meV_per_atom": 85, "band_gap_eV": 0.0, "band_gap_with_spin_orbit_eV": 0.0, "magnetic_order": "none"}, "notes_on_the_results": {"notes": ["HSE06 with spin–orbit coupling wasn't run, since so plain a metal would have no gap with it either.", "The remaining notes are on the crystal's structure and ground state.", "Another structure of this formula, one built by analogy with a form of CuAsSe, in space group Pnma, lies 85 meV per atom below the crystal."]}, "run_times": {"this_property": ["HSE06 single point with band energies (12 atoms, 54 k-points, bands at 6 k-points): 43 s on 16 vCPUs (AMD EPYC).", "HSE06 single point (12 atoms, 54 k-points): 21 s on 16 vCPUs (AMD EPYC).", "Together these used 17 vCPU-minutes."]}}